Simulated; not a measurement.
{"formula": "Cu2Au3Al2", "space_group": "Immm", "property": "orbital make-up of the electronic states", "method": {"name": "r²SCAN, with Löwdin's projections of the states", "program": "our DFT code", "known_error": "In our tests on 61 crystals, our DFT code and VASP agreed within 0.05 eV on a centre and 1 point on a share nine times in ten, but another choice of orbitals often changes a share by 10 to 60% of itself, and typically moves a centre by 0.1 eV, or by 0.3 for an early metal's d and 0.7 for a metal's p."}, "notes": ["Our DFT code projects the states on free atoms' orbitals, made orthogonal by Löwdin's method, and our own script averages over energy, so counts and shares are approximate.", "A shell's centre is the mean energy of the middle 80% of its filled states, over all its element's atoms, and its marks are the means around their 10% and 90% points. Its count includes its share of the bonds, so a formally empty shell has one too.", "Energies are from the Fermi level, and states are counted down to −12 eV, or −17 for Al 3p. A shell may have gaps between its marks, so its centre is a mean and needn't be a level. Weight in a distant band can pull a mark far out, and the centre too.", "Densities of states are of both spins, and are converged to about 5%, except beside narrow peaks and in dips. Those at the Fermi level are averaged over about 0.1 eV, so beside a steep edge they take in its tail.", "The rest of the states lies in shells that aren't named, such as most elements' outer s, or in no orbital, as between the atoms. Most metals' empty p shells aren't projected on, so their neighbours' counts and shares take in part of that weight.", "These states are calculated without spin–orbit coupling, which would split Au 5d."], "values": {"filled_shells": {"Cu 3d": {"electrons_per_atom": 9.8, "centre_eV": -3.21, "lower_mark_eV": -4.9, "upper_mark_eV": -2.3}, "Au 5d": {"electrons_per_atom": 9.6, "centre_eV": -5.54, "lower_mark_eV": -7.2, "upper_mark_eV": -3.3}, "Al 3p": {"electrons_per_atom": 2.6, "centre_eV": -4.61, "lower_mark_eV": -8.5, "upper_mark_eV": -0.8}}, "states_at_the_fermi_level_per_eV_per_atom": 0.19, "mean_states_per_eV_per_atom_in_ranges_from_the_fermi_level": {"−1.5 to 0 eV": 0.28, "−0.3 to 0 eV": 0.22, "0 to 0.3 eV": 0.18, "0 to 1.5 eV": 0.23}, "shares_at_the_fermi_level_percent": {"Al 3p": 39, "Au 5d": 15, "Cu 3d": 8, "the rest": 38}, "states_at_the_fermi_level_per_eV_per_atom_of_its_element": {"Cu 3d": 0.054, "Au 5d": 0.065, "Al 3p": 0.26}}, "structure": {"cell": {"a": 2.843, "b": 4.199, "c": 17.554}, "sites": [["Cu", "4i", 0, 0, 0.4328], ["Au", "2a", 0, 0, 0], ["Au", "4j", 0.5, 0, 0.3011], ["Al", "4j", 0.5, 0, 0.1412]], "relaxed_in": "r²SCAN", "starting_structure": "a calculated one from the Alexandria database"}, "ground_state": {"method": "r²SCAN", "program": "our DFT code", "energy_above_hull_meV_per_atom": 91, "magnetic_order": "none"}, "notes_on_the_results": {"notes": ["Within 1.5 eV of the Fermi level the density of states, per eV and atom and averaged over about 0.1 eV, is highest (0.42) at −1.25 eV. Within 1.5 eV of the Fermi level it is lowest (0.18) at +0.15 eV."]}, "run_times": {"this_property": ["Our DFT code, r²SCAN single point with density of states (7 atoms, 13×13×13 k-mesh, 23×23×23 k-mesh for the density of states): 1.7 min on 16 vCPUs (Intel Xeon)."]}}